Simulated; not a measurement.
{"formula": "Na3Cd2FeO6", "space_group": "C2/m", "property": "relaxed structure and formation energy", "method": {"name": "r²SCAN+U (U = 2.5 eV on Fe)", "program": "dft", "known_error": "On oxides and halides with a U in our tests, it missed measured formation enthalpies by 0.03 eV per atom and volumes by 1% on average. Its competing phases and elements may have used any of our builds. Put on one zero, their energies agreed within 0.13 meV per atom in nine of ten, but about one magnetic run in fifty ended in another state."}, "notes": ["A learned potential took the relaxation's first steps, and DFT finished it. No distortion of lower symmetry was looked for, except any that an order of spins or orbitals brings, so the crystal may be unstable against one.", "The hull is built from a list of measured and predicted phases of these elements, in the same method. Most of those were relaxed by a learned potential and then loosely by DFT, which in a few left the potential's cell as it was.", "The energies of the metals with a U, and of O₂, F₂ and Cl₂, each have a shift that is fitted to measured formation enthalpies.", "A label such as Na1 counts that element's sites, in the structure's order.", "The formation energy is relative to bcc Na, hcp Cd, Fe's fitted energy and O₂'s fitted energy.", "Our list of phases has no other structure of this formula, so none was compared.", "Its gap is called direct or indirect in the zone of the magnetic cell, which is twice as large as the crystal's primitive cell and folds its bands.", "In our tests on oxides, the gap in r²SCAN with a U missed measured ones by 0.5 eV on average, and was about as often too wide as too narrow.", "r²SCAN+U can choose the wrong magnetic order, or give one to a crystal that really has none."], "structure": {"cell": {"a": 5.59, "b": 9.649, "c": 5.654, "beta": 109.89}, "sites": [["Na", "2a", 0, 0, 0], ["Na", "4g", 0, 0.3372, 0], ["Cd", "4h", 0, 0.1673, 0.5], ["Fe", "2d", 0, 0.5, 0.5], ["O", "4i", 0.288, 0, 0.7001], ["O", "8j", 0.2107, 0.3588, 0.7116]], "relaxed_in": "r²SCAN+U (U = 2.5 eV on Fe)", "before_relaxation": {"source": "a calculated one from the Alexandria database", "space_group": "C2/m", "cell": {"a": 5.678, "b": 9.798, "c": 5.78, "beta": 109.71}, "sites": [["Na", "2a", 0, 0, 0], ["Na", "4g", 0, 0.3375, 0], ["Cd", "4h", 0, 0.1677, 0.5], ["Fe", "2d", 0, 0.5, 0.5], ["O", "4i", 0.2855, 0, 0.7008], ["O", "8j", 0.2134, 0.3569, 0.7138]]}}, "values": {"formation_energy_eV_per_atom": -1.458, "energy_above_hull_meV_per_atom": 24, "band_gap_eV": 0.85, "gap_is_direct": false, "least_direct_gap_eV": 0.94, "density_g_per_cm3": 5.16, "volume_Å3_per_atom": 11.95, "magnetic_order": "antiferromagnetic", "kind_of_order_is_decided_in_this_method": true, "net_moment_μB_per_formula_unit": 0.0, "dimensions_of_bonding": 3, "is_polar": false, "nearest_neighbours_Å": {"Fe–O": 1.9, "Cd–O": 2.29, "Na–O": 2.31}, "neighbours": {"Na1": "6 O (4 at 2.31 and 2 at 2.71 Å) [NaO₆ octahedron, uneven bonds, angles 72 to 108°]", "Na2": "6 O (4 at 2.32 and 2 at 2.66 Å) [NaO₆ octahedron, uneven bonds, angles 71 to 101°]", "Cd": "6 O (2 at 2.29, 2 at 2.30 and 2 at 2.33 Å) [CdO₆ octahedron, angles 72 to 99°]", "Fe": "6 O (2 at 1.90 and 4 at 1.93 Å) [FeO₆ octahedron]", "O1": "1 Fe at 1.90 Å, 2 Cd at 2.29 Å and 3 Na (2 at 2.32 and 1 at 2.71 Å)", "O2": "1 Fe at 1.93 Å, 2 Cd at 2.30 and 2.33 Å and 3 Na (1 at 2.31, 1 at 2.32 and 1 at 2.66 Å)"}, "shortest_distances_of_other_pairs_Å": {"Na–Na": 3.14, "Cd–Fe": 3.21, "Cd–Cd": 3.22, "Na–Fe": 3.23, "Na–Cd": 3.23}, "lowest_mixture_of_other_formulas": [{"formula": "Na2FeO3", "space_group": "C2/c", "share_of_atoms": 0.5, "formation_energy_eV_per_atom": -1.655, "structure_is_from": "our own calculations"}, {"formula": "CdO", "space_group": "Fm-3m", "share_of_atoms": 0.333, "formation_energy_eV_per_atom": -1.331, "structure_is_from": "the Materials Project"}, {"formula": "Na2O2", "space_group": "P-62m", "share_of_atoms": 0.167, "formation_energy_eV_per_atom": -1.27, "structure_is_from": "the Materials Project"}], "energy_above_that_mixture_meV_per_atom": 24}, "notes_on_the_results": {"notes": ["Through its 6 O, each Na shares edges with 6 Na, 4 Cd and 2 Fe, and corners with 4 Cd and 2 Fe. Through its 6 O, Cd shares edges with 6 Na, 3 Cd and 3 Fe, and corners with 6 Na. Through its 6 O, Fe shares edges with 6 Na and 6 Cd, and corners with 6 Na.", "Occupations of the d shells' natural orbitals, out of 1 for each spin, with U = 2.5 eV on Fe: Fe, majority 0.99 × 3, 0.75, 0.74 and minority 0.42, 0.41, 0.17, 0.16 × 2."]}, "run_times": {"relaxation_and_ground_state": ["The learned potential PET-OMat, first guess at the structure, which DFT may not use (12 atoms): 10 s on 4 vCPUs (AMD EPYC).", "r²SCAN+U single point, 7 runs (12 atoms): from 14 s (135 k-points, light settings) to 26 s (162 k-points, spin-polarised, light settings) on 4 vCPUs (Intel Xeon), summing to 2.5 min.", "r²SCAN+U single point, 15 runs (spin-polarised): from 7 s (12 atoms, 180 k-points, light settings) to 63 s (24 atoms, 144 k-points) on 16 vCPUs (Intel Xeon), summing to 5.5 min.", "r²SCAN+U relaxation (12 atoms, 5×5×5 k-mesh, spin-polarised, 6 steps): 24 s on 16 vCPUs (Intel Xeon).", "r²SCAN+U single point with band energies, 3 runs (24 atoms, 144 k-points, spin-polarised): from 28 s (bands at 15 k-points) to 43 s (bands at 276 k-points) on 16 vCPUs, summing to 1.9 min.", "Together these used 2.3 vCPU-hours."]}}